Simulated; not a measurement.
{"formula": "BaSrTi2O6", "space_group": "I4mm", "property": "Seebeck coefficient against doping and temperature", "of": {"carriers": "electrons"}, "method": {"name": "Boltzmann equation at a constant relaxation time, on r²SCAN's bands with spin–orbit coupling", "program": "The DFT code and BoltzTraP2 26.3.1"}, "notes": ["BoltzTraP2 interpolated the bands from 135 k-points that symmetry leaves distinct, and misses further points near the edges by about 1 meV.", "Each mass is that of one parabolic band with as many electrons and the same conductivity or Seebeck coefficient.", "While one sign of carrier conducts, the coefficient depends on how the relaxation time changes with energy, and not on its length. The second set of values has scattering in proportion to the density of states, which in doped crystals missed measurements by more, nearly always falling short, and sometimes had the wrong sign.", "Doping only moves the Fermi level in the static crystal's bands, which is crude at 10²¹ per cm³. Phonon drag and polarons are left out, and whether the crystal can be so doped or so heated isn't calculated.", "The remaining notes are on the crystal's structure and ground state.", "The gap in r²SCAN is typically 20 to 30% too narrow, by our tests."], "caution": "Some of these results are doubtful; see the notes after them.", "structure": {"cell": {"a": 5.574, "c": 8.021}, "sites": [["Ba", "2a", 0, 0, 0], ["Sr", "2a", 0, 0, 0.4944], ["Ti", "4b", 0, 0.5, 0.2428], ["O", "4b", 0, 0.5, 0.0125], ["O", "8c", 0.2489, 0.2489, 0.2593]], "relaxed_in": "r²SCAN", "starting_structure": "an ordered model of a disordered alloy, made by putting other elements into a structure from the Materials Project or the Crystallography Open Database and relaxing it with the learned potential PET-OMat"}, "values": {"net_doping_per_cm3": [1e+18, 1e+19, 1e+20, 1e+21], "seebeck_coefficient_microvolt_per_K": {"300 K": [-524, -328, -152, -36], "600 K": [-622, -424, -233, -86], "900 K": [-684, -486, -293, -135]}, "seebeck_coefficient_with_scattering_by_density_of_states_microvolt_per_K": {"300 K": [-463, -268, -102, -11], "600 K": [-561, -364, -178, -28], "900 K": [-616, -418, -225, -57]}, "seebeck_coefficient_by_axis_microvolt_per_K": {"a": {"300 K": [-525, -329, -153, -34], "600 K": [-621, -423, -232, -76], "900 K": [-677, -479, -284, -119]}, "c": {"300 K": [-498, -301, -118, -190], "600 K": [-664, -469, -304, -301], "900 K": [-877, -681, -494, -312]}}, "conductivity_over_relaxation_time_1e18_per_ohm_m_s": {"300 K": [0.041, 0.41, 4.0, 33], "600 K": [0.038, 0.38, 3.7, 31], "900 K": [0.035, 0.34, 3.4, 29]}, "conductivity_over_relaxation_time_by_axis_1e18_per_ohm_m_s": {"a": {"300 K": [0.06, 0.6, 5.8, 48], "600 K": [0.056, 0.56, 5.5, 44], "900 K": [0.05, 0.5, 4.9, 40]}, "c": {"300 K": [0.0028, 0.027, 0.23, 1.2], "600 K": [0.0023, 0.022, 0.21, 4.0], "900 K": [0.0037, 0.038, 0.4, 7.3]}}, "fermi_level_above_the_conduction_band_bottom_eV": {"300 K": [-0.09, -0.03, 0.05, 0.25], "600 K": [-0.24, -0.12, 0.01, 0.23], "900 K": [-0.42, -0.24, -0.05, 0.2]}, "conductivity_mass_in_electron_masses": {"300 K": [0.69, 0.69, 0.71, 0.87], "600 K": [0.74, 0.74, 0.76, 0.91], "900 K": [0.82, 0.82, 0.83, 0.97]}, "seebeck_mass_in_electron_masses": {"300 K": [1.3, 1.3, 1.3, 1.2], "600 K": [1.4, 1.4, 1.4, 1.5], "900 K": [1.5, 1.5, 1.5, 1.8]}, "highest_power_factor_over_relaxation_time_1e10_W_per_m_K2_s": {"300 K": 9.5, "600 K": 25, "900 K": 53}, "doping_at_that_power_factor_per_cm3": {"300 K": 2e+20, "600 K": 3e+20, "900 K": 1e+21}, "seebeck_coefficient_at_that_power_factor_microvolt_per_K": {"300 K": -117, "600 K": -143, "900 K": -135}, "gap_of_these_bands_eV": 2.26}, "ground_state": {"method": "r²SCAN", "program": "dft", "energy_above_hull_meV_per_atom": 10, "magnetic_order": "none"}, "notes_on_the_results": {"notes": ["The bands have a gap of 2.26 eV, against a gap of 2.26 eV without spin–orbit coupling.", "Within 0.3 eV of their bottom, the conduction bands have minima at Γ (one valley).", "The values without an axis are for grains of all orientations side by side. It can conduct under 5% as well along c as it does at best, so the coefficient there is of little use.", "The highest power factor is sought among the dopings of 10¹⁷ to 10²¹ per cm³ that give the coefficient the carriers' own sign, and leave the Fermi level within 0.5 eV of the gap. At 900 K it is still rising at one of those limits."], "on_the_method": {"known_error": "In our only tests with gaps over 1 eV in r²SCAN, on three oxides and TiCoSb, whose gaps reach 2.2 eV, it fell short of all 14 measured coefficients, typically by a third."}}, "run_times": {"this_property": ["r²SCAN+SOC single point with band energies, 3 runs (10 atoms, 75 k-points): from 11 s (bands at 40 k-points) to 12 s (bands at 45 k-points) on 16 vCPUs (AMD EPYC), summing to 35 s.", "BoltzTraP2, band interpolation and Boltzmann transport (10 atoms, 18 bands, 135 irreducible k-points): 16 s on 4 vCPUs (AMD EPYC).", "BoltzTraP2, band interpolation and search for valleys (10 atoms, 18 bands, 135 irreducible k-points): 4 s on 4 vCPUs (Intel Xeon).", "Together these used 11 vCPU-minutes."]}}